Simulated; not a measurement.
{"formula": "InS", "space_group": "R3m", "property": "lattice thermal conductivity", "of": {"temperature_K": 300}, "method": {"name": "the phonons' Boltzmann equation with three-phonon, four-phonon and isotope scattering, and wave-like tunnelling between branches, on forces from r²SCAN+rVV10", "program": "The DFT code, phono3py 4.13 and FourPhonon 1.3, with our own scripts for the force constants", "known_error": "In our tests near 300 K, some in PBEsol, crystals that were too anharmonic for this method or had imaginary modes came out at 0.3 to 4 times the measured value."}, "notes": ["An element's sites are numbered in the order in which the structure lists them.", "Wavevectors q are in the reciprocal axes of the conventional cell."], "caution": "Some of these results are doubtful; see the notes after them.", "structure": {"cell": {"a": 3.803, "c": 22.282}, "sites": [["In", "3a", 0, 0, 0], ["In", "3a", 0, 0, 0.172], ["S", "3a", 0, 0, 0.3967], ["S", "3a", 0, 0, 0.598]], "relaxed_in": "r²SCAN+rVV10", "starting_structure": "a calculated one from the Alexandria database"}, "values": {"conductivity_W_per_m_K": null}, "ground_state": {"method": "r²SCAN+rVV10", "program": "dft", "energy_above_hull_meV_per_atom": 87, "magnetic_order": "none"}, "notes_on_the_results": {"notes": ["The conductivity isn't settled, since at 300 K the calculated widths of its phonons are on average 21.3% of their frequencies, counting none as over 100%, and we trust this perturbation theory only up to 8%. The fitted force constants give no imaginary phonon.", "The solution itself came to 0.59 W/(m K), as a mean over directions. That and the figures below may be far off, and count as no values. In our tests, crystals that were too anharmonic mostly came out at 0.4 to 0.9 times their measured conductivities, but CuI at 4 times. The force constants were fitted to the forces in 150 randomly displaced supercells, with Born charges found by perturbation theory with r²SCAN.", "By direction, the solution came to 0.65 W/(m K) in the plane of a and b, and 0.48 along c.", "The heat capacity is 1.69 MJ/(m³ K). In displacements as large as classical thermal motion's, the cubic forces are 23% of the harmonic ones. The strongest bonds set that figure, which says little of a loosely held atom. Over all the modes, most of which carry little heat, the phonons' widths are on average 21.3% of their frequencies. Four-phonon collisions make 33% of the scattering of those that carry the heat.", "Half of the heat is carried by phonons below 89 cm⁻¹, and nine tenths below 209, in a spectrum that reaches 278. Half is carried by free paths of over 1.2 nm, in modes that hold 5.0% of the heat capacity. Half is carried by phonons that are faster than 1.7 km/s, and half by those that live longer than 0.71 ps. These medians follow whichever modes still carry the heat, so more scattering can raise them.", "By frequency, in steps of 25 cm⁻¹ from zero, the shares of the heat are 25, 13, 7, 15, 14, 4, 5, 6, 5 and 3%, with 3% above 250. By branch, counted from the lowest at each wavevector, the first 6 carry 8, 19, 12, 5, 14 and 18%, and the other 6 together 23%.", "These are the 8 modes with the largest shares of the heat on this mesh of 3,969 wavevectors, each with its number of equivalent wavevectors, its frequency, speed and lifetime, and their joint share: branch 2 at q = (1/21, 0, 0), ×6, 11 cm⁻¹, 2.1 km/s, 47 ps, 7.2%; branch 3 at q = (1/21, 0, 0), ×6, 19 cm⁻¹, 3.7 km/s, 8.7 ps, 4.0%; branch 2 at q = (1/21, 0, 1/3), ×6, 16 cm⁻¹, 2.1 km/s, 11 ps, 1.5%; branch 2 at q = (0, 1/21, 1/3), ×6, 15 cm⁻¹, 2.1 km/s, 11 ps, 1.4%; branch 1 at q = (1/21, 0, 0), ×6, 8 cm⁻¹, 1.6 km/s, 16 ps, 1.4%; branch 1 at q = (0, 0, 1/3), ×2, 9 cm⁻¹, 1.8 km/s, 23 ps, 0.9%; branch 2 at q = (0, 0, 1/3), ×2, 9 cm⁻¹, 1.8 km/s, 23 ps, 0.9%; branch 3 at q = (0, 1/21, 1/3), ×6, 26 cm⁻¹, 3.5 km/s, 2.4 ps, 0.9%. The modes nearest Γ also stand for the longer waves that the mesh misses, so their shares, and those of the lowest frequencies, depend on the mesh. The four-phonon rates are sampled at random, so the lifetime and share of a mode that is scattered mostly that way can be far off.", "It would be 42% higher without four-phonon scattering, the same with one isotope of each element, and 1% higher by relaxation times. Tunnelling between modes gives 41% of it, or 0.24 W/(m K), which is left out of the shares of the heat above. Our own correction for the longest sound waves, which phono3py's mesh samples poorly, gives 5% of the conductivity. In grains of 100 nm, whose walls scatter every phonon, it is 0.56 W/(m K), or 95% as much. That includes 0.24 W/(m K) of tunnelling, which was calculated again with the walls' scattering added to the modes' widths. Of the heat in those grains, tunnelling aside, half is carried below 94 cm⁻¹ and nine tenths below 213, and the lowest three branches carry 34%. With tunnelling, the conductivity within such a grain is 0.61 W/(m K) along a, 0.61 along b and 0.46 along c. Tunnelling isn't calculated again for the mean values without four-phonon scattering and with one isotope of each element, but is held at 0.24 W/(m K).", "By the fitted force constants, the lowest optical mode at Γ is 46 cm⁻¹, moving the atoms mostly perpendicular to c, with 88% of its kinetic energy on In (61% on In2 and 28% on In1) and 12% on S; and the lowest mode of the waves that double the cell, at q = (0, 1/2, 1), is 23 cm⁻¹, moving the atoms mostly along c, with 99% of its kinetic energy on In (93% on In2). Under 40 cm⁻¹ the fit can be off by tens of cm⁻¹, and can hide a weak instability. A mode can be low because its atoms are heavy, so these shares needn't show which atom is held most loosely.", "At 300 K its phonons are strongly damped. Heat then also shifts their frequencies, which is left out, and can change the value by a third or more.", "A separate calculation of its harmonic spectrum, by frozen waves, found no imaginary mode at its own wavevectors.", "The remaining notes are on the crystal's structure and ground state.", "The crystal lies 87 meV per atom above another structure of this formula, a measured one (COD 1540925) in space group Pnnm.", "At its size, the gap in r²SCAN+rVV10 is typically 20 to 40% too narrow, by our tests, and can be under half the real one."]}, "run_times": {"this_property": ["Drawing of randomly displaced supercells: 1 s on 4 vCPUs (AMD EPYC).", "r²SCAN+rVV10 single point, 66 runs: from 4 s (28 atoms, 12 k-points) to 24 s (32 atoms, 24 k-points) on 16 vCPUs, summing to 9.4 min.", "r²SCAN+rVV10 single point, 88 runs: from 10 s (16 atoms, 18 k-points) to 32 s (28 atoms, 10 k-points) on 4 vCPUs (Intel Xeon), summing to 28 min.", "r²SCAN DFPT permittivity and Born charges with their ground state (4 atoms, 256 k-points, 864-point k-mesh for the density and further k-points of its own for the field's response): 74 s on 4 vCPUs (Intel Xeon).", "phono3py and FourPhonon, phonon Boltzmann transport with three-phonon scattering and randomly sampled four-phonon processes, after a fit of force constants to given forces (4 atoms, 3,969 three-phonon q-points): 4.5 min on 16 vCPUs (AMD EPYC).", "Together these used 5.6 vCPU-hours."]}}